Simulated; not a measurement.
{"formula": "SrBiSe2F", "space_group": "P4/nmm", "property": "band gap under pressure", "method": {"name": "r²SCAN+rVV10, from cells of slightly less and more volume with the shape and atoms relaxed, at 0 K", "program": "dft", "known_error": "In our tests of r²SCAN on nine mostly stiff crystals without moments, the gap's dE/d ln V was on average 1.0 eV from the measured one and its dE/dP 7 meV per GPa, though a soft crystal's error per GPa can be many times that."}, "notes": ["Its molecules, chains or layers are only weakly bound to one another, so the modulus, and any slope per GPa, is rough.", "The remaining notes are on the crystal's structure and ground state.", "The ground state's two gaps alone don't show whether spin–orbit coupling has inverted the bands.", "Without spin–orbit coupling, the gap in r²SCAN+rVV10 of a compound of Pb, Bi or Po can be far wider than the real one, as it is in PbTe and Bi₂Te₃.", "With spin–orbit coupling a gap in r²SCAN+rVV10 is usually too narrow, unless the bands are inverted, so it needn't be nearer the real one than the gap without."], "caution": "Some of these results are doubtful; see the notes after them.", "structure": {"origin_choice": 2, "cell": {"a": 4.143, "c": 14.498}, "sites": [["Sr", "2c", 0.25, 0.25, 0.0959], ["Bi", "2c", 0.25, 0.25, 0.6334], ["Se", "2c", 0.25, 0.25, 0.396], ["Se", "2c", 0.25, 0.25, 0.8141], ["F", "2a", 0.75, 0.25, 0]], "relaxed_in": "r²SCAN+rVV10", "starting_structure": "a calculated one, made by putting other elements into a structure from the Materials Project or the Crystallography Open Database and relaxing it with the learned potential PET-OMat"}, "values": {"gap_slope_with_pressure_meV_per_GPa": -35.3, "gap_slope_with_log_volume_eV": 1.85, "least_direct_gap_slope_with_log_volume_eV": 1.89, "hydrostatic_bulk_modulus_GPa": 52.5}, "ground_state": {"method": "r²SCAN+rVV10", "program": "dft", "energy_above_hull_meV_per_atom": 7, "band_gap_eV": 0.84, "band_gap_with_spin_orbit_eV": 0.36, "magnetic_order": "none"}, "notes_on_the_results": {"notes": ["With 2% less and more volume (steps of 0.02 in ln V), and the shape and atoms relaxed, the pressure changes by +1.10 and −1.00 GPa, which is a bulk modulus of 52.5 GPa. Each 1% of volume changes a by 0.22% and c by 0.56%.", "The r²SCAN+rVV10 gap changes by −39 meV when squeezed and by +35 meV when stretched, so dE/d ln V is 1.85 eV and dE/dP is −35.3 meV per GPa.", "The least direct gap changes by −40 meV when squeezed and by +36 meV when stretched, so its dE/d ln V is 1.89 eV and its dE/dP is −36.1 meV per GPa.", "Its elastic constants didn't settle whether the structure is mechanically stable, and these results are for it with its symmetry kept.", "Spin–orbit coupling more than halves the gap in r²SCAN+rVV10, so these values, which leave it out, may be far off."]}, "run_times": {"this_property": ["r²SCAN+rVV10 relaxation in a fixed cell, 5 runs (10 atoms, 243 k-points): from 11 s (4 steps) to 15 s (5 steps) on 16 vCPUs (AMD EPYC), summing to 64 s.", "r²SCAN+rVV10 single point with band energies, 3 runs (10 atoms, 128 k-points, bands at 33 k-points): 17 to 18 s each on 4 vCPUs (AMD EPYC), summing to 52 s.", "Together these used 21 vCPU-minutes."]}}